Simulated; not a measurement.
{"formula": "CdZnSeS", "space_group": "P3m1", "property": "Seebeck coefficient against doping and temperature", "of": {"carriers": "holes"}, "method": {"name": "Boltzmann equation at a constant relaxation time, on HSE06's bands with spin–orbit coupling, as our own script fitted them to its levels and r²SCAN's", "program": "The DFT code and BoltzTraP2 26.3.1", "known_error": "In our only tests with gaps over 1 eV in r²SCAN, on three oxides and TiCoSb, whose gaps reach 2.2 eV, it fell short of all 14 measured coefficients, typically by a third."}, "notes": ["BoltzTraP2 interpolated the bands from 110 k-points that symmetry leaves distinct, and misses further points near the edges by about 1 meV.", "Each mass is that of one parabolic band with as many holes and the same conductivity or Seebeck coefficient.", "The values without an axis are for grains of all orientations side by side.", "While one sign of carrier conducts, the coefficient depends on how the relaxation time changes with energy, and not on its length. The second set of values has scattering in proportion to the density of states, which in doped crystals missed measurements by more, nearly always falling short, and sometimes had the wrong sign.", "Doping only moves the Fermi level in the static crystal's bands, which is crude at 10²¹ per cm³. Phonon drag and polarons are left out, and whether the crystal can be so doped or so heated isn't calculated.", "The remaining notes are on the crystal's structure and ground state.", "The gap in r²SCAN is typically 20 to 30% too narrow, by our tests."], "caution": "Some of these results are doubtful; see the notes after them.", "values": {"net_doping_per_cm3": [1e+18, 1e+19, 1e+20, 1e+21], "seebeck_coefficient_microvolt_per_K": {"300 K": [439, 248, 104, 44], "600 K": [561, 365, 190, 84], "900 K": [639, 442, 256, 118]}, "seebeck_coefficient_with_scattering_by_density_of_states_microvolt_per_K": {"300 K": [363, 175, 37, 22], "600 K": [471, 276, 105, 44], "900 K": [543, 347, 165, 66]}, "seebeck_coefficient_by_axis_microvolt_per_K": {"a": {"300 K": [438, 248, 104, 44], "600 K": [560, 365, 190, 85], "900 K": [639, 442, 256, 118]}, "c": {"300 K": [450, 259, 106, 43], "600 K": [567, 371, 193, 77], "900 K": [639, 442, 255, 108]}}, "conductivity_over_relaxation_time_1e18_per_ohm_m_s": {"300 K": [0.049, 0.47, 3.6, 22], "600 K": [0.035, 0.35, 3.1, 22], "900 K": [0.029, 0.29, 2.7, 23]}, "conductivity_over_relaxation_time_by_axis_1e18_per_ohm_m_s": {"a": {"300 K": [0.07, 0.66, 5.0, 31], "600 K": [0.05, 0.49, 4.3, 32], "900 K": [0.041, 0.41, 3.8, 32]}, "c": {"300 K": [0.0084, 0.081, 0.67, 4.4], "600 K": [0.0064, 0.064, 0.57, 4.3], "900 K": [0.0054, 0.054, 0.51, 4.1]}}, "undoped_seebeck_coefficient_microvolt_per_K": {"900 K": -603}, "undoped_seebeck_coefficient_with_scattering_by_density_of_states_microvolt_per_K": {"900 K": -862}, "undoped_seebeck_coefficient_by_axis_microvolt_per_K": {"a": {"900 K": -482}, "c": {"900 K": -880}}, "undoped_conductivity_over_relaxation_time_1e18_per_ohm_m_s": {"900 K": 0.00032}, "undoped_conductivity_over_relaxation_time_by_axis_1e18_per_ohm_m_s": {"a": {"900 K": 0.00033}, "c": {"900 K": 0.00029}}, "undoped_carriers_of_each_sign_per_cm3": {"900 K": 1800000000000000.0}, "fermi_level_below_the_valence_band_top_eV": {"300 K": [-0.07, 0.0, 0.09, 0.3], "600 K": [-0.21, -0.09, 0.05, 0.29], "900 K": [-0.37, -0.19, 0.0, 0.28]}, "conductivity_mass_in_electron_masses": {"300 K": [0.57, 0.6, 0.79, 1.3], "600 K": [0.8, 0.81, 0.92, 1.3], "900 K": [0.96, 0.97, 1.0, 1.3]}, "seebeck_mass_in_electron_masses": {"300 K": [0.65, 0.67, 0.81, 1.5], "600 K": [0.84, 0.85, 0.95, 1.5], "900 K": [1.0, 1.0, 1.1, 1.5]}, "highest_power_factor_over_relaxation_time_1e10_W_per_m_K2_s": {"300 K": 4.3, "600 K": 16, "900 K": 31}, "doping_at_that_power_factor_per_cm3": {"300 K": 1e+21, "600 K": 1e+21, "900 K": 1e+21}, "seebeck_coefficient_at_that_power_factor_microvolt_per_K": {"300 K": 44, "600 K": 84, "900 K": 118}, "with_a_coefficient_of_at_least_100_microvolt_per_K": {"highest_power_factor_over_relaxation_time_1e10_W_per_m_K2_s": {"300 K": 3.9, "600 K": 14}, "doping_at_that_power_factor_per_cm3": {"300 K": 8e+19, "600 K": 6e+20}, "seebeck_coefficient_at_that_power_factor_microvolt_per_K": {"300 K": 116, "600 K": 100}}, "gap_of_these_bands_eV": 1.53}, "structure": {"cell": {"a": 4.041, "c": 6.775}, "sites": [["Cd", "1a", 0, 0, 0], ["Zn", "1b", "1/3", "2/3", 0.4721], ["Se", "1b", "1/3", "2/3", 0.833], ["S", "1a", 0, 0, 0.3733]], "relaxed_in": "r²SCAN", "starting_structure": "a calculated one from the Materials Project"}, "ground_state": {"method": "r²SCAN", "program": "dft", "energy_above_hull_meV_per_atom": 87, "magnetic_order": "none"}, "notes_on_the_results": {"notes": ["The bands are r²SCAN's, corrected by a fit to HSE06's own levels at 59 k-points. Near the edges the fit misses a point that is left out of it by about 1 meV, on average.", "The bands have a gap of 1.53 eV, against a gap of 1.03 eV in r²SCAN with spin–orbit coupling.", "Within 0.3 eV of their top, the valence bands have maxima at Γ (one valley) and at Γ (one valley, 0.24 eV lower).", "The undoped values hang on the gap, and the coefficient above all on the assumption that electrons and holes have the same relaxation time. At 900 K they hold only for a perfect crystal, since a real one's defects can outnumber so few carriers. At 900 K the coefficient can be tens of μV/K off, since the sums count no state over 18 kT from the Fermi level. At 300 and 600 K the gap is too wide for the sums to give them.", "The highest power factor is sought among the dopings of 10¹⁷ to 10²¹ per cm³ that give the coefficient the carriers' own sign, and leave the Fermi level within 0.5 eV of the gap. At 300, 600 and 900 K it is still rising at one of those limits. At 300 and 600 K its coefficient is under 100 μV/K in size, so the carriers' own conduction of heat would leave a poor thermoelectric."]}, "run_times": {"this_property": ["r²SCAN+SOC single point with band energies, 6 runs (4 atoms, 144 k-points): from 16 s (bands at 3 k-points) to 37 s (bands at 54 k-points) on 4 vCPUs (Intel Xeon), summing to 2.5 min.", "Gaussian-process model of a hybrid's correction to the bands, 3 runs: 1 to 2 s each on 4 vCPUs (AMD EPYC), summing to 5 s.", "HSE06+SOC single point with band energies, 2 runs (4 atoms, 75 k-points, light settings): 1.8 min (bands at 27 k-points) and 2.0 min (bands at 20 k-points) on 16 vCPUs (Intel Xeon).", "BoltzTraP2, band interpolation and Boltzmann transport (4 atoms, 8 bands, 110 irreducible k-points): 18 s on 4 vCPUs (AMD EPYC).", "BoltzTraP2, band interpolation and search for valleys (4 atoms, 8 bands, 110 irreducible k-points): 19 s on 4 vCPUs (AMD EPYC).", "Together these used 73 vCPU-minutes."]}}